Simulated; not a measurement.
{"formula": "BeP2", "space_group": "P2_1/c", "property": "spin–orbit splittings at the band edges", "method": {"name": "r²SCAN with spin–orbit coupling", "program": "dft", "known_error": "In our tests on 11 semiconductors with no atom heavier than tellurium, r²SCAN's split-off energies were typically 5% under the measured ones (in Carrier and Wei, arXiv:cond-mat/0403409), while its gaps are usually too narrow, and its spin splittings have had only one test against measurement (Sakano et al., arXiv:1205.3005)."}, "notes": ["The bands, and so the gap, were made self-consistent with spin–orbit coupling, with no atom moved.", "The crystal has an inversion, which with time reversal keeps every level twofold, so no band's spins are split.", "Coordinates of k are in the reciprocal axes of the conventional cell.", "The remaining notes are on the crystal's structure and ground state.", "The gap in r²SCAN is typically 20 to 30% too narrow, by our tests."], "structure": {"cell": {"a": 8.202, "b": 6.884, "c": 7.078, "beta": 102.45}, "sites": [["Be", "4e", 0.0906, 0.2495, 0.3974], ["Be", "4e", 0.3876, 0.5944, 0.2224], ["P", "4e", 0.057, 0.7464, 0.8894], ["P", "4e", 0.2367, 0.5129, 0.4303], ["P", "4e", 0.24, 0.5105, 0.9386], ["P", "4e", 0.3889, 0.5808, 0.7213]], "relaxed_in": "r²SCAN", "starting_structure": "a guess, made by putting other elements into another crystal's structure, and relaxing or resizing it with learned potentials"}, "values": {"r²SCAN_gap_without_the_coupling_eV": 1.23, "r²SCAN_gap_with_the_coupling_eV": 1.23, "valence_top_at": "near k = (0, 0.33, 0)", "conduction_bottom_at": "Γ", "valence_spin_splitting_meV": 0, "valence_spin_splitting_coefficient_α_eV_Å": 0, "conduction_spin_splitting_meV": 0, "conduction_spin_splitting_coefficient_α_eV_Å": 0}, "ground_state": {"method": "r²SCAN", "program": "dft", "energy_above_hull_meV_per_atom": 0, "magnetic_order": "none"}, "notes_on_the_results": {"notes": ["Without the coupling, neither edge is a threefold level that lies clear of the other bands, so no split-off energy is given."]}, "run_times": {"this_property": ["r²SCAN+SOC single point with band energies (24 atoms, 24 k-points, with a search for the band edges over many further k-points): 14 s on 16 vCPUs (Intel Xeon)."]}}